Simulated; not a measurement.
{"series": "Substitutional As at the 90° Shockley partial (single period) in diamond-cubic elements", "what_changes": "the host", "about": "These values are gathered from the members' own records, and the series may have further members that aren't given here. A pair of members is compared in the methods that have both. The methods disagree on it if two put it in opposite orders, each by more than any stated margin, and it's otherwise too close to tell if one is within that margin. Signs are counted likewise. A percentage is null where the mean size is within the margin. Agreement between methods doesn't show that they're right.", "quantities": [{"quantity": "the binding energy at the best place found, with the Fermi level at mid-gap unless a note says otherwise, in eV (positive for attraction)", "methods_and_checks": ["Plane-wave PAW DFT, on periodic arrays of dislocations 1 to 4 nm apart. r²SCAN relaxed the structures, and the other methods are single points. This kind of calculation missed its small check against measurements. In Si, r²SCAN binds neutral O 44% and neutral B 90% more strongly than measured, and neutral Au 53% more weakly, though measurements average over sites. A weaker check of sites, mostly against images of nitride alloys, passed with 9 of 10: in eight cases in GaN, AlN and diamond (four from one experiment) r²SCAN puts the solute on the observed side of the core, as its size alone would, and in GaN it picks the dislocation that gathers more Al, but not the one that gathers more Mg. Binding energies in other hosts, and the charge levels, are unchecked."], "members": [{"member": "Si", "note": "Its charge is +1 at the core and +1 in the perfect crystal.", "r²SCAN": 0.15, "HSE06": 0.15, "dielectric-dependent r²SCAN hybrid": 0.15}, {"member": "Ge", "note": "Its charge is −1 at the core and +1 in the perfect crystal. Its record lists doubts.", "r²SCAN": 0.49, "HSE06": 0.46, "dielectric-dependent r²SCAN hybrid": 0.47}], "agreement": {"margin": 0.03, "all methods": {"on_each_member's_sign": {"agree": 2, "disagree": 0}, "on_each_pair's_order": {"agree": 1, "disagree": 0}}, "HSE06 against r²SCAN": {"on_each_member's_sign": {"agree": 2, "disagree": 0}, "on_each_pair's_order": {"agree": 1, "disagree": 0}, "mean_difference": -0.015, "mean_absolute_difference_as_percent_of_the_mean_size": 4.7, "mean_absolute_difference_in_changes_between_members_as_percent_of_their_mean_size": 8.8}, "dielectric-dependent r²SCAN hybrid against r²SCAN": {"on_each_member's_sign": {"agree": 2, "disagree": 0}, "on_each_pair's_order": {"agree": 1, "disagree": 0}, "mean_difference": -0.01, "mean_absolute_difference_as_percent_of_the_mean_size": 3.1, "mean_absolute_difference_in_changes_between_members_as_percent_of_their_mean_size": 5.9}}}]}